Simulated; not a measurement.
{"material": "amorphous Ge₂₃In₁₇Se₆₀", "nominal_atomic_percent": {"Ge": 23.0, "In": 17.0, "Se": 60.0}, "how_its_cells_were_made": "A learned potential (a NEP) cooled 6 melts of about 100 atoms (starting temperature 1200 K) at 0.7 to 6.3 K/ps, under 0.3 GPa, and another, PET-MAD, annealed them. VASP, in r²SCAN+rVV10 without spin, then relaxed each glass's atoms and volume at 0 K. The melts were cooled under a load, which was chosen to bring six trial glasses near their measured densities. So fast a quench leaves more disorder than a real glass has, and the composition may really crystallise or unmix.", "cell": "Number 3 of 6. One cell's values scatter about the glass's.", "atoms_in_the_cell": {"Ge": 22, "In": 16, "Se": 58}, "structure": {"method": "A learned potential's quench, last relaxed in r²SCAN+rVV10 by our DFT code.", "cubic_cell_side_angstrom": 13.985, "positions_angstrom": {"Ge": [[12.48, 3.13, 8.79], [10.56, 7.56, 10.36], [1.26, 13.15, 1.1], [0.24, 5.48, 6.3], [8.72, 0.71, 7.37], [10.75, 2.44, 5.07], [8.43, 4.77, 12.86], [7.82, 1.84, 12.75], [2.64, 3.42, 7.95], [13.69, 3.51, 4.85], [12.86, 11.24, 2.92], [5.21, 10.34, 10.35], [13.42, 6.8, 8.47], [7.57, 9.63, 11.14], [5.94, 10.11, 5.38], [9.44, 9.18, 4.36], [4.66, 12.14, 2.49], [3.54, 10.77, 13.26], [12.43, 0.24, 8.36], [0.23, 8.85, 4.52], [2.09, 5.88, 12.21], [1.9, 12.66, 9.25]], "In": [[6.88, 6.62, 4.88], [7.33, 2.92, 4.3], [10.4, 9.66, 0.72], [13.56, 7.76, 0.12], [7.73, 8.54, 7.7], [5.85, 4.8, 1.77], [12.36, 4.79, 12.53], [7.03, 11.99, 13.74], [1.72, 5.13, 1.61], [4.82, 0.74, 7.61], [9.63, 12.99, 10.55], [13.7, 0.6, 11.83], [0.13, 10.26, 7.83], [3.78, 3.88, 4.57], [9.06, 12.22, 4.27], [4.75, 3.86, 11.85]], "Se": [[5.52, 1.64, 12.97], [11.56, 4.43, 4.15], [12.97, 5.34, 1.02], [8.18, 3.38, 10.94], [9.24, 7.21, 6.05], [9.58, 2.91, 7.11], [2.31, 3.75, 13.23], [2.7, 5.44, 6.64], [11.3, 5.56, 8.91], [7.5, 11.02, 6.94], [13.95, 6.59, 11.42], [6.85, 12.99, 2.11], [2.25, 7.37, 0.11], [11.94, 2.58, 11.28], [1.44, 3.03, 3.19], [1.26, 11.5, 13.34], [11.08, 12.05, 1.65], [9.33, 1.32, 3.59], [9.0, 13.72, 13.04], [0.36, 12.89, 7.34], [7.92, 9.54, 13.64], [1.39, 10.53, 10.08], [3.92, 6.08, 2.98], [7.88, 7.39, 10.07], [3.45, 13.94, 1.51], [0.55, 12.84, 3.35], [4.0, 8.89, 11.97], [4.37, 10.09, 1.37], [12.03, 8.8, 7.92], [6.26, 5.73, 13.33], [4.28, 11.78, 4.81], [0.14, 6.56, 4.08], [0.44, 9.52, 2.19], [5.25, 8.15, 6.6], [5.03, 12.31, 12.05], [6.93, 9.08, 3.47], [1.84, 9.24, 6.13], [2.02, 0.52, 10.67], [6.82, 0.46, 5.9], [4.05, 12.38, 8.31], [0.86, 3.72, 9.44], [10.48, 13.07, 7.15], [12.81, 1.35, 5.46], [10.15, 6.39, 12.76], [8.1, 5.22, 2.98], [9.53, 10.46, 10.11], [4.69, 2.92, 9.1], [12.29, 10.23, 5.01], [10.36, 7.87, 2.53], [7.75, 0.41, 9.48], [6.06, 4.38, 6.08], [12.1, 9.38, 12.81], [8.95, 3.09, 0.46], [5.25, 2.44, 2.75], [12.24, 12.81, 10.52], [3.73, 5.92, 10.54], [13.79, 0.86, 0.38], [2.74, 1.75, 6.24]]}}, "density": {"method": "The volume that VASP's r²SCAN+rVV10 gave after the learned potential's quench.", "known_error": "It was about 4% under the measured density in 32 chalcogenide glasses and films.", "g_per_cm3": 4.87}, "thermal_conductivity": {"method": "Calculated by the harmonic theory of Allen and Feldman, in r²SCAN+rVV10 without spin, by our plane-wave PAW DFT code. That relaxed the cell's atoms again at its volume, to 0.003 eV/Å, and found its force constants by perturbation theory, at 300 eV and Γ. They were interpolated to 4×4×4 wavevectors, with the long-ranged forces of the Born charges. A mode's diffusivity sums its couplings to the others by the heat flux, and we gave that sum's delta function a Gaussian's standard deviation of 0.43 meV, which is four spacings of the lower half of the modes. The modes have Bose–Einstein statistics, and the structure is frozen at every temperature. Anharmonicity, the long free paths of sound waves, any electrons' heat and a film's interfaces are left out.", "known_error": "It usually reads low, and it failed its check on changes. For about 35 chalcogenide glasses and films at room temperature, it gave a median of about 0.75 of the measured value, and 0.6 to 1.15 for eight in ten. Most bulk selenides read about 0.7, as did Ge₂Sb₂Te₅, the best-measured film, while one laboratory's films and two Te-rich glasses mostly read high. It followed the changes among bulk Ge–Ga–Se glasses, but among like tellurides it did worse than assuming none. Other temperatures are unchecked, and many such glasses soften or crystallise below 600 K.", "at_300_k_w_per_m_k": 0.177, "along_x_y_and_z_at_300_k_w_per_m_k": [0.192, 0.16, 0.178], "by_temperature_w_per_m_k": {"100 K": 0.157, "150 K": 0.168, "200 K": 0.173, "250 K": 0.175, "300 K": 0.177, "400 K": 0.178, "500 K": 0.179, "600 K": 0.179}}, "dielectric_response": {"method": "Perturbation theory in r²SCAN+rVV10 by our DFT code, on one shifted k-point, with the ions' part from the harmonic modes at Γ. One soft mode can dominate that part in a cell.", "known_error": "These weren't checked against measurements, and defect levels in a quenched cell's gap can inflate them. In 99 chalcogenide cells the electronic constant was a median 6% above that of a method in VASP, and the static one 9%.", "electronic_dielectric_constant": 7.75, "static_dielectric_constant": 14.6, "mean_born_charges_e": {"Ge": 2.37, "In": 2.9, "Se": -1.7}}, "notes_on_the_results": {"remarks": ["3 of the 6 melts showed Bragg peaks at first, and ended amorphous only when cooled again, faster."]}, "run_times": ["r²SCAN+rVV10 relaxation, perturbation theory with a field and Allen–Feldman sums in our DFT code (96 atoms): 903 s on 16 vCPUs (AMD EPYC)."]}